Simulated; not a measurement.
{"formula": "La2Pd3Ga2", "space_group": "Cmcm", "property": "orbital make-up of the electronic states", "method": {"name": "r²SCAN, with Löwdin's projections of the states", "program": "our DFT code", "known_error": "In our tests on 61 crystals, our DFT code and VASP agreed within 0.05 eV on a centre and 1 point on a share nine times in ten, but another choice of orbitals often changes a share by 10 to 60% of itself, and typically moves a centre by 0.1 eV, or by 0.3 for an early metal's d and 0.7 for a metal's p."}, "notes": ["Our DFT code projects the states on free atoms' orbitals, made orthogonal by Löwdin's method, and our own script averages over energy, so counts and shares are approximate.", "A shell's centre is the mean energy of the middle 80% of its filled states, over all its element's atoms, and its marks are the means around their 10% and 90% points. Its count includes its share of the bonds, so a formally empty shell has one too.", "Energies are from the Fermi level, and states are counted down to −12 eV, or −17 for La 5d, Ga 4s and Ga 4p. A shell may have gaps between its marks, so its centre is a mean and needn't be a level. Weight in a distant band can pull a mark far out, and the centre too.", "Densities of states are of both spins, and are converged to about 5%, except beside narrow peaks and in dips. Those at the Fermi level are averaged over about 0.1 eV, so beside a steep edge they take in its tail.", "The rest of the states lies in shells that aren't named, such as most elements' outer s, or in no orbital, as between the atoms. Most metals' empty p shells aren't projected on, so their neighbours' counts and shares take in part of that weight.", "The d shell of La is wide enough to take in part of the neighbours' states, so its weight in the filled states and at the Fermi level can be too high.", "The f shell of La is empty in the free atom, so its count is mixed in from other states, and its weight in the filled states and at the Fermi level depends much on the projection."], "values": {"filled_shells": {"La 5d": {"electrons_per_atom": 2.0, "centre_eV": -2.54, "lower_mark_eV": -5.4, "upper_mark_eV": -0.3}, "La 4f": {"electrons_per_atom": 0.2, "centre_eV": -2.12, "lower_mark_eV": -4.0, "upper_mark_eV": -0.3}, "Pd 4d": {"electrons_per_atom": 9.2, "centre_eV": -3.37, "lower_mark_eV": -4.3, "upper_mark_eV": -2.2}, "Ga 4s": {"electrons_per_atom": 1.1, "centre_eV": -6.44, "lower_mark_eV": -8.5, "upper_mark_eV": -1.7}, "Ga 4p": {"electrons_per_atom": 2.0, "centre_eV": -2.72, "lower_mark_eV": -6.1, "upper_mark_eV": -0.4}}, "states_at_the_fermi_level_per_eV_per_atom": 0.56, "mean_states_per_eV_per_atom_in_ranges_from_the_fermi_level": {"−1.5 to 0 eV": 0.45, "−0.3 to 0 eV": 0.53, "0 to 0.3 eV": 0.48, "0 to 1.5 eV": 0.61}, "shares_at_the_fermi_level_percent": {"La 5d": 43, "Ga 4p": 24, "Pd 4d": 12, "La 4f": 4, "Ga 4s": 2, "the rest": 15}, "states_at_the_fermi_level_per_eV_per_atom_of_its_element": {"La 5d": 0.84, "La 4f": 0.082, "Pd 4d": 0.16, "Ga 4s": 0.034, "Ga 4p": 0.48}}, "structure": {"cell": {"a": 4.203, "b": 19.343, "c": 7.3}, "sites": [["La", "4c", 0, 0.0627, 0.25], ["La", "4c", 0, 0.8499, 0.25], ["Pd", "4c", 0, 0.2276, 0.25], ["Pd", "8f", 0, 0.4332, 0.0475], ["Ga", "8f", 0, 0.305, 0.5603]], "relaxed_in": "r²SCAN", "starting_structure": "a calculated one from the Alexandria database"}, "ground_state": {"method": "r²SCAN", "program": "our DFT code", "energy_above_hull_meV_per_atom": 26, "magnetic_order": "none"}, "notes_on_the_results": {"notes": ["Within 1.5 eV of the Fermi level the density of states, per eV and atom and averaged over about 0.1 eV, is highest (0.82) at +1.20 eV. Within 1.5 eV of the Fermi level it is lowest (0.37) at −1.35 eV."]}, "run_times": {"this_property": ["Our DFT code, r²SCAN single point with density of states (14 atoms, 405 k-points, 2,304-point k-mesh for the density of states): 91 s on 16 vCPUs (AMD EPYC)."]}}